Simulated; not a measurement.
{"molecule": "AlMe2(SiMe3)", "what": "The cross section and rate for the ionisation of dimethyl(trimethylsilyl)aluminium by electrons, with its polarisability, in the gas", "formula": "C5H15AlSi", "ligands": {"Me": "methyl", "SiMe3": "trimethylsilyl"}, "about": "Each species is calculated as one molecule in vacuum, in its lowest form found. Molecules are chosen to fill series, and some have never been made.", "series": ["The ions of MMe2(SiMe3), in the gas", "The ions of Al(SiMe3)X2, in the gas", "The ions of AlMe2X, in the gas"], "method": {"structure": "The lowest form found of the neutral, a singlet, from starts that the learned potential OrbMol-v2 proposed. It was relaxed in ωB97X-D3(BJ), in PySCF.", "cross_section": "The binary-encounter-Bethe (BEB) model of Kim and Rudd (Phys. Rev. A 50, 3954), a formula with no fitted constant, on the binding and kinetic energies of Hartree–Fock orbitals from PySCF 2.15.1. Those are in def2-TZVP. The level with the largest share (96%) of the orbital that ωB97X-D3(BJ)'s ion lacks is moved to ωB97M-V's vertical ionisation energy, as is any that lies above that, and the others keep Hartree–Fock's energies, which are often too deep. The rates depend strongly on those levels, so they're rougher than the peak. It's the total over all the ions that a collision gives, but leaves out excitation followed by autoionisation. Orbitals of like energies are listed together. Atoms beyond Ne have that basis uncontracted, and SBKJC core potentials, after Huo and Kim (Chem. Phys. Lett. 319, 576). Ionisation from those cores is left out.", "on_G₀W₀'s_levels": "The same sum, on ωB97X-D3(BJ)'s orbitals in that basis, with their binding energies from PySCF's G₀W₀ (density-fitted, by analytic continuation), and with no level moved. Each estimates a band of the photoelectron spectrum, without spin–orbit coupling, though beyond about 20 eV a real band often breaks up into satellites. Levels that DFT puts deeper than 40 eV only keep DFT's energies, and are marked so. A level's make-up is Löwdin's, in the free atoms' orbitals.", "dipole_and_polarisability": "ωB97M-V without its VV10 term, in PySCF, with all electrons in x2c-TZVPPall and diffuse functions. The polarisability is the electronic part alone, from the dipole in small static fields."}, "checks_against_measurements": ["On 13 measured peak cross sections of main-group molecules (etchants, CO2 and halides of Si, Ga, Ge and Sn), BEB on Hartree–Fock's levels is off by a mean of 1.54 Å² (20.6%), and it misses the limits that were set beforehand (20% in values, 50% in their differences, and 85% of those with the right sign). Its mean signed error is -9.8%, and its largest is 3.71 Å². Its differences between related molecules are 38% off, and 10 of the 11 that are clearly not zero have the right sign. On those 13, BEB on G₀W₀'s levels is off by 22.7%, and misses the limits too. On 7 more (alcohols, oxides of nitrogen and C2H2), which are too few to judge, the two are off by 12.5% and 20.6%, or 16.1% and 19.5% with a rough value for SiMe4.", "The rates, and the cross sections away from the peak, aren't checked.", "On 240 measured photoelectron bands up to 20 eV, of 50 small closed-shell molecules with no metal (matched in order), G₀W₀ is off by a mean of 0.24 eV (1.6%) and at most 1.0 eV, which passes the limit of 3% that was set beforehand. On 58 measured first bands of closed shells, many with heavy atoms, G₀W₀ is off by a mean of 0.15 eV (1.3%) and at most 0.5 eV, which passes the limit of 3% that was set beforehand. Radicals' aren't checked.", "On 16 measured polarisabilities (of hydrides, halides, three metallocenes and OsO4), ωB97M-V is off by a mean of 0.31 Å³ (3.6%), which passes the limit of 6% that was set beforehand, as do its trends. It had no case like this one, so this counts as unchecked."], "vertical_ionisation_energy_eV": {"ωB97M-V": 8.29, "PBE0-D3(BJ)": 8.07, "r²SCAN-D4": 7.94, "B2GP-PLYP-D3(BJ)": 8.22, "CCSD(T)": 8.39}, "Hartree–Fock_orbitals_[binding_eV,kinetic_eV,electrons]": [[9.0, 20.3, 2, "moved to the ionisation energy"], [10.6, 27.2, 2], [11.5, 28.0, 4], [13.4, 20.0, 2], [14.3, 25.5, 8], [14.6, 24.7, 6], [15.1, 23.8, 4], [15.4, 22.1, 2], [17.0, 17.3, 2], [24.8, 32.3, 8], [26.1, 28.3, 2], [304.5, 435.9, 10]], "BEB_cross_section_Å²": {"10 eV": 0.471, "12 eV": 1.25, "15 eV": 3.23, "20 eV": 8.58, "30 eV": 15.6, "50 eV": 20.9, "70 eV": 21.6, "100 eV": 20.6, "200 eV": 15.7, "500 eV": 8.98, "1000 eV": 5.38}, "its_peak": {"eV": 68, "Å²": 21.6}, "BEB_rate_coefficient_for_Maxwellian_electrons_m³_per_s": {"kT = 2 eV": {"value": 7.3e-16, "with_the_methods'_highest_and_lowest_ionisation_energies": [6.9e-16, 8.6e-16]}, "kT = 3 eV": {"value": 5.1e-15, "with_the_methods'_highest_and_lowest_ionisation_energies": [5e-15, 5.6e-15]}, "kT = 5 eV": {"value": 3.1e-14, "with_the_methods'_highest_and_lowest_ionisation_energies": [3.1e-14, 3.3e-14]}, "kT = 10 eV": {"value": 1.6e-13, "with_the_methods'_highest_and_lowest_ionisation_energies": [1.6e-13, 1.6e-13]}}, "on_G₀W₀'s_levels": {"G₀W₀_levels_[binding_eV,kinetic_eV,electrons,make-up]": [[8.6, 21.3, 2, "32% Si 3p, 27% C 2p"], [10.0, 28.0, 2, "76% C 2p"], [10.8, 28.5, 4, "68% C 2p"], [12.6, 20.2, 2, "61% C 2p, 22% Al 3s"], [13.5, 26.3, 8, "58% C 2p, 39% H 1s"], [13.8, 24.8, 6, "59% C 2p, 37% H 1s"], [14.2, 24.1, 4, "59% C 2p, 34% H 1s"], [14.5, 22.0, 2, "56% C 2p, 30% H 1s"], [15.5, 17.4, 2, "47% C 2p, 27% Si 3s"], [21.8, 33.2, 8, "51% C 2s, 38% H 1s"], [22.7, 28.3, 2, "48% C 2s, 33% H 1s"], [278.7, 435.5, 10, "99% C 1s", "DFT's"]], "BEB_cross_section_Å²": {"10 eV": 0.345, "12 eV": 1.41, "15 eV": 4.12, "20 eV": 10.1, "30 eV": 17.8, "50 eV": 23.2, "70 eV": 23.8, "100 eV": 22.5, "200 eV": 17.1, "500 eV": 9.69, "1000 eV": 5.79}, "its_peak": {"eV": 65, "Å²": 23.8}, "BEB_rate_coefficient_for_Maxwellian_electrons_m³_per_s": {"kT = 2 eV": 7.8e-16, "kT = 3 eV": 5.9e-15, "kT = 5 eV": 3.6e-14, "kT = 10 eV": 1.8e-13}, "agreement": "Its first level, at 8.59 eV, is 4% above ωB97M-V's vertical ionisation energy. Its peak is 10% above that on Hartree–Fock's levels, and its rate at kT = 3 eV is 15% above theirs."}, "in_ωB97M-V": {"dipole_moment_D": 0.02, "mean_polarisability_Å³": 18.4}, "atoms_in_ωB97X-D3(BJ)_Å": "Al 0.000 0.000 0.000; C -0.260 1.944 -0.018; H -1.275 2.201 -0.373; H 0.461 2.486 -0.652; H -0.181 2.357 1.004; C -1.254 -1.059 1.074; H -1.248 -0.724 2.127; H -1.044 -2.141 1.067; H -2.290 -0.917 0.716; C 2.064 -2.845 -0.820; Si 1.811 -1.037 -1.290; C 3.441 -0.124 -1.020; C 1.428 -0.969 -3.138; H 1.147 -3.433 -0.989; H 2.334 -2.951 0.244; H 2.871 -3.298 -1.419; H 3.354 0.938 -1.298; H 3.762 -0.169 0.034; H 4.242 -0.570 -1.633; H 1.297 0.069 -3.485; H 2.254 -1.414 -3.719; H 0.509 -1.525 -3.384", "run_times": ["ωB97X-D3(BJ) relaxations of a neutral species, with its vibrations, and its single points in four functionals and with spin–orbit coupling, and its ions at that structure, its Hartree–Fock orbitals and its dipole in small fields, in PySCF (22 atoms): 692 s on 8 vCPUs (AMD EPYC).", "ωB97X-D3(BJ) single points of a neutral and its cation, with the neutral's Hartree–Fock orbitals and G0W0 levels, in PySCF (22 atoms): 193 s on 8 vCPUs (AMD EPYC)."]}